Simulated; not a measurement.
{"formula": "Sc2WFe5B2", "space_group": "P4/mbm", "property": "magnetic moments under pressure", "method": {"name": "r²SCAN, from cells of slightly less and more volume with the shape and atoms relaxed, at 0 K", "program": "dft", "known_error": "In our tests of r²SCAN on three strongly magnetic metals, the net moment's fall with pressure was within 12% of the measured one in two of them, but three times too small in YFe₂, and in 29 crystals whose d ln m/d ln V was 1 or more, another meta-GGA found no magnetic order in half, and typically differed by a factor of two in the rest."}, "notes": ["The values leave out spin–orbit coupling.", "The remaining notes are on the crystal's structure and ground state.", "r²SCAN puts the magnetic metals Cr, Fe and Co too low in energy beside many of their compounds, so one that has been made can seem unstable, most of all where that element is among its competing phases.", "r²SCAN can give a metal moments that are too large, or that the real one lacks, and can choose the wrong order."], "caution": "Some of these results are doubtful; see the notes after them.", "values": {"log_moment_slope_with_log_volume": 2.06, "hydrostatic_bulk_modulus_GPa": 140}, "structure": {"cell": {"a": 9.086, "c": 2.961}, "sites": [["Sc", "4g", 0.1751, 0.6751, 0], ["W", "2a", 0, 0, 0], ["Fe", "2c", 0, 0.5, 0.5], ["Fe", "8j", 0.0656, 0.2211, 0.5], ["B", "4g", 0.3815, 0.8815, 0]], "relaxed_in": "r²SCAN", "starting_structure": "a calculated one from the Alexandria database"}, "ground_state": {"method": "r²SCAN", "program": "dft", "energy_above_hull_meV_per_atom": 198, "magnetic_order": "antiferromagnetic"}, "notes_on_the_results": {"notes": ["With 2% less and more volume (steps of 0.02 in ln V), and the shape and atoms relaxed, in the same magnetic order, the pressure changes by +2.89 and −2.73 GPa, which is a bulk modulus of 140 GPa. Each 1% of volume changes a by 0.33% and c by 0.33%.", "The integral of the spin density's size, which is 1.27 μB per atom, changes by −4.36% when squeezed and by +3.90% when stretched, so d ln m/d ln V is 2.06.", "Its elastic constants give a hydrostatic bulk modulus of 133 GPa instead, so the modulus and any slopes are rough."]}, "run_times": {"this_property": ["r²SCAN relaxation in a fixed cell, 5 runs (40 atoms, 180 k-points, spin-polarised): from 75 s (2 steps) to 3.7 min (4 steps) on 16 vCPUs, summing to 12 min."]}}